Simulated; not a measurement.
{"formula": "K6O(PO4)Cl", "space_group": "F-43m", "property": "refractive index and optical absorption", "method": {"name": "r²SCAN by independent particles, moved to HSE06's gap, without excitons, local fields, phonons or spin–orbit coupling", "program": "dft", "known_error": "In our tests on 54 crystals with direct gaps over 1.2 eV, it missed the refractive index measured below the gap by 3% on average, while Abbe numbers were about a quarter too high, and absorption near the edge was often only half the measured."}, "notes": ["The onsets share the error of HSE06's gap. In our tests on 150 semiconductors to which it gave 1 to 4 eV, HSE06 missed the measured gap by 0.3 eV on average, and was up to about 1 eV too narrow in ionic ones.", "The remaining notes are on the crystal's structure and ground state.", "The gap in r²SCAN is typically 20 to 30% too narrow, by our tests."], "structure": {"cell": {"a": 10.489}, "sites": [["K", "24f", 0.2395, 0, 0], ["P", "4c", 0.25, 0.25, 0.25], ["O", "4a", 0, 0, 0], ["O", "16e", 0.3356, 0.3356, 0.3356], ["Cl", "4d", 0.75, 0.75, 0.75]], "relaxed_in": "r²SCAN", "starting_structure": "a calculated one, made by putting other elements into a structure from the Materials Project or the Crystallography Open Database and relaxing it with the learned potential PET-OMat"}, "values": {"refractive_index_at_long_wavelengths": 1.54, "electronic_permittivity": 2.38, "refractive_index_at_589_nm": 1.57, "abbe_number": 24, "onset_of_direct_absorption_at_1_per_μm_eV": 3.33, "onset_above_band_gap_eV": 0.07, "onset_of_direct_absorption_at_10_per_μm_eV": 4.23, "direct_absorption_at_589_nm_per_μm": 0, "efficiency_of_an_ideal_solar_cell_0.5_μm_thick_by_direct_absorption_percent": 1.9}, "ground_state": {"method": "r²SCAN", "program": "dft", "energy_above_hull_meV_per_atom": 66, "magnetic_order": "none"}, "notes_on_the_results": {"notes": ["Every transition is moved up by 0.88 eV, which makes the least direct gap 3.31 eV, as in HSE06. The band gap in HSE06 is 3.26 eV, and without phonons nothing is absorbed between the two.", "The transition across r²SCAN's least direct gap, at Γ, is weak: its Kane energy 2|p|²/m is 0.68 eV, as a mean over polarisations. That is summed over the 3 transitions within about 0.03 eV of the lowest. The first transition at that point whose mean Kane energy is 1 eV or more lies 2.63 eV higher.", "Up to 10 eV, the mean ε₂, smoothed by 0.1 eV, has 8 peaks, of which the lowest in energy and the most prominent are 1.3 at 4.3 eV, 1.7 at 7.8 eV, 2.0 at 9.0 eV and 2.3 at 9.7 eV."]}, "run_times": {"this_property": ["HSE06 single point with band energies (13 atoms, 3×3×3 k-mesh, bands at 4 k-points): 19 s on 16 vCPUs (Intel Xeon).", "r²SCAN single point with independent-particle optics (13 atoms, 4×4×4 k-mesh, 103 bands, k·p interpolation between the k-points): 17 s on 4 vCPUs (AMD EPYC).", "r²SCAN single point with independent-particle optics (13 atoms, 4×4×4 k-mesh, 1 k-point for the optics, 22 empty bands): 23 s on 4 vCPUs (Intel Xeon).", "Together these used 7.7 vCPU-minutes."]}}